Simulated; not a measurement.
{"material": "amorphous Ge₂₉Sn₂₇In₂₃Zn₂₁ oxide", "nominal_atomic_percent": {"Ge": 10.84, "In": 8.6, "O": 62.62, "Sn": 10.09, "Zn": 7.85}, "how_its_cells_were_made": "The learned potential PET-MAD-S 1.6 cooled 6 melts of about 100 atoms (starting temperature 3300 to 4100 K) at 72 to 91 K/ps, with its pressure corrected to DFT's, to 45% of their starting temperature, and then to 300 K in a few ps. VASP, in r²SCAN+rVV10 without spin, then relaxed each glass's atoms and volume at 0 K. Springs kept the hot anions from pairing. So fast a quench leaves more disorder than a real glass has, and the composition may really crystallise or unmix.", "cell": "Number 6 of 6. One cell's values scatter about the glass's.", "atoms_in_the_cell": {"Ge": 11, "In": 10, "O": 64, "Sn": 10, "Zn": 7}, "structure": {"method": "A learned potential's quench, last relaxed in r²SCAN+rVV10 by our DFT code.", "cubic_cell_side_angstrom": 10.825, "positions_angstrom": {"Ge": [[5.39, 10.36, 6.55], [6.03, 2.69, 9.42], [9.93, 3.8, 0.28], [8.21, 7.37, 10.11], [1.75, 8.65, 3.07], [8.13, 10.62, 4.41], [5.95, 5.79, 8.33], [4.23, 2.47, 0.97], [2.12, 1.85, 4.58], [6.95, 5.89, 1.51], [3.34, 6.03, 3.77]], "In": [[7.66, 8.22, 6.97], [3.03, 0.7, 9.2], [10.65, 9.19, 8.46], [5.48, 8.21, 4.03], [2.41, 9.55, 6.03], [5.15, 0.81, 3.62], [4.2, 8.3, 8.51], [1.1, 0.91, 1.17], [9.34, 4.95, 7.77], [4.85, 2.99, 6.49]], "O": [[4.45, 2.45, 2.68], [9.97, 0.53, 1.53], [3.25, 7.81, 3.59], [3.16, 3.17, 5.26], [5.4, 1.08, 5.74], [0.95, 10.49, 7.21], [0.97, 8.87, 4.6], [4.5, 9.1, 5.65], [7.67, 5.22, 3.02], [9.7, 0.31, 8.78], [9.32, 7.97, 0.6], [9.29, 2.95, 3.61], [5.33, 9.8, 2.64], [7.28, 1.71, 8.7], [2.76, 5.86, 5.35], [4.38, 9.77, 10.31], [3.86, 10.35, 7.65], [3.5, 3.77, 0.06], [7.18, 7.2, 5.06], [1.4, 10.31, 10.24], [10.01, 6.82, 3.81], [1.58, 2.09, 2.96], [5.77, 2.09, 0.2], [3.12, 1.22, 0.43], [9.47, 2.89, 7.16], [4.56, 2.31, 8.45], [4.44, 6.07, 9.24], [5.1, 6.03, 3.91], [6.6, 4.3, 9.12], [2.83, 5.28, 2.27], [8.49, 2.97, 0.61], [5.64, 4.95, 6.74], [6.47, 7.69, 10.3], [2.55, 7.87, 9.67], [6.8, 7.6, 2.18], [2.29, 10.08, 2.18], [7.32, 1.02, 3.43], [1.79, 5.61, 10.45], [8.98, 0.75, 5.62], [8.62, 4.8, 5.57], [2.22, 4.6, 7.88], [6.54, 3.23, 5.05], [2.34, 7.82, 7.21], [9.65, 8.53, 6.63], [0.19, 5.8, 6.76], [8.91, 9.51, 3.35], [4.11, 7.69, 1.06], [0.69, 2.95, 0.57], [1.24, 7.86, 1.58], [5.77, 7.42, 7.52], [10.31, 4.39, 9.51], [1.49, 2.02, 8.69], [10.72, 7.24, 9.24], [7.9, 6.36, 8.4], [8.52, 8.83, 9.03], [0.76, 4.51, 4.12], [10.41, 5.03, 1.57], [5.48, 5.12, 1.15], [0.86, 2.3, 5.81], [6.54, 9.98, 7.83], [6.87, 9.73, 5.27], [7.34, 10.3, 0.37], [8.14, 5.77, 0.21], [2.98, 0.36, 4.72]], "Sn": [[8.46, 2.67, 5.39], [1.55, 4.42, 5.98], [3.74, 5.78, 0.35], [0.01, 1.41, 7.51], [7.79, 10.75, 9.29], [9.72, 4.91, 3.52], [2.62, 9.03, 0.41], [1.6, 6.44, 8.5], [6.67, 5.26, 4.94], [5.78, 9.01, 0.82]], "Zn": [[8.59, 1.79, 2.08], [1.75, 3.67, 9.72], [8.38, 7.7, 3.48], [1.42, 3.93, 2.24], [10.69, 7.42, 5.51], [0.1, 6.71, 0.47], [9.16, 9.7, 1.32]]}}, "density": {"method": "The volume that VASP's r²SCAN+rVV10 gave after the learned potential's quench.", "known_error": "It was 4% from the measured density (root mean square) in 45 oxide glasses and dense films.", "g_per_cm3": 6.04}, "thermal_conductivity": {"method": "Calculated by the harmonic theory of Allen and Feldman, in r²SCAN+rVV10 without spin, by our plane-wave PAW DFT code. That relaxed the cell's atoms again at its volume, to 0.003 eV/Å, and found its force constants by perturbation theory, at 500 eV and Γ. They were interpolated to 4×4×4 wavevectors, with the long-ranged forces of the Born charges. A mode's diffusivity sums its couplings to the others by the heat flux, and we gave that sum's delta function a Gaussian's standard deviation of 1 meV, which is four spacings of the lower half of the modes. The modes have Bose–Einstein statistics, and the structure is frozen at every temperature. Anharmonicity, the long free paths of sound waves, any electrons' heat and a film's interfaces are left out.", "known_error": "It usually reads low, and it failed its check on films. For about 55 bulk oxide glasses at room temperature, it gave a median 0.8 of the measured value, and 0.65 to 1.1 for eight in ten. About a quarter of those were measured as diffusivities, which we multiplied by our own heat capacities. For 19 oxide and nitride films the median was 0.8 too, but that range was 0.5 to 1.6, and it predicted the changes between one laboratory's films no better than assuming none. In–Zn and In–Ga–Zn oxides read 0.45 to 0.75, and no oxide of Hf or Zr could be checked. Other temperatures are nearly unchecked, and the cold values can be much lower still, as Si₃N₄'s was at 100 K.", "at_300_k_w_per_m_k": 0.702, "along_x_y_and_z_at_300_k_w_per_m_k": [0.637, 0.776, 0.694], "by_temperature_w_per_m_k": {"100 K": 0.41, "150 K": 0.531, "200 K": 0.61, "250 K": 0.664, "300 K": 0.702, "400 K": 0.748, "500 K": 0.774, "600 K": 0.789}}, "dielectric_response": {"method": "Perturbation theory in r²SCAN+rVV10 by our DFT code, on a shifted 2×2×2 mesh, with the ions' part from the harmonic modes at Γ. One soft mode can dominate that part in a cell.", "known_error": "These weren't themselves checked against measurements. In 356 oxide cells both constants were a median 2% above those of a method in VASP, whose static constant erred by about 25% against measured oxides. That one was 1.6 to 1.8 times too high for five of nine films with much La or Zr, and only 0.4 to 0.6 of the four highest measured constants, those of Nb₂O₅, SrTa₂O₆, LaLuO₃ and a bismuth borate.", "electronic_dielectric_constant": 4.02, "static_dielectric_constant": 13.2, "mean_born_charges_e": {"Ge": 3.49, "In": 3.39, "O": -2.0, "Sn": 4.0, "Zn": 2.23}}, "run_times": ["r²SCAN+rVV10 relaxation, perturbation theory with a field and Allen–Feldman sums in our DFT code (102 atoms): 637 s on 16 vCPUs (AMD EPYC)."]}